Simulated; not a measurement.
{"title": "The residual resistivity of Ru (hcp) with N between the sites, 3.1 for each 100 of all its sites", "composition, at.%": {"Ru": 97.0, "N": 3.0}, "the perfect crystal": "Ru (hcp), P6_3/mmc (194)", "series": ["The residual resistivity of Ru (hcp) with N between the sites", "The residual resistivity of Ru (hcp) with defects, about 3 for each 100 of all the crystal's sites", "The residual resistivity of conductors with N between the sites, about 3 for each 100 of all the crystal's sites"], "method": "The Kubo–Greenwood formula, summed by our own script on the levels and velocities of plane-wave PAW DFT in VASP 6.6.1, in r²SCAN, PBEsol and LDA, all on structures that PBEsol relaxed at 520 eV on 2×2×2 k-points. Each method has one self-consistent run on each cell, on 8 other inequivalent k-points, at 400 eV, with a Gaussian smearing of 0.1 eV and the PBE PAW datasets N and Ru. The runs have no spin, and no moments were tried. A periodic cell conducts perfectly by itself, so each one's conductivity, as a mean over directions, was summed with an added scattering rate η of 0.1 to 0.5 eV (a Lorentzian's half width), and fitted to 1/(ρ + aη) + cη. The result is the cells' mean ρ, and the extrapolation is our own. The atoms are at rest, so it leaves out phonons, as well as grain boundaries, surfaces, spin–orbit coupling and localisation beyond the cell.", "structures found by": "Three supercells of different shapes each had 192 Ru sites. In each, 6 N atoms were put at random, but at least 2.45 Å apart, on images of one place. That place is the lowest that the learned potential PET-MAD found for a lone one, by relaxing it from 4 holes and points between neighbours. Each cell was shaken and relaxed on PET-MAD, and PBEsol then relaxed its atoms and its cell. The disorder is frozen in, and wasn't annealed. We didn't calculate whether the crystal would hold so much, or would hold it in this form, so a real film may instead have other defects, clusters or a second phase.", "our tests": "We compared about 680 of our results with about 3 defects for each 100 sites, in PBEsol, with the dilute limit by another method and program, which they needn't match exactly. In hosts with ample carriers, about 530 defects with no spin gave a median of 0.99 times that limit, with four fifths between 0.78 and 1.22 times, and all between 0.3 and 2.5. Another 70 weak scatterers, whose limit is under 5 µΩ·cm, gave 0.8 to 2.3 times, and 34 that were run with spin 0.2 to 1.9. In semimetals and other hosts with few carriers, 46 gave 0.1 to 3.3 times. That leaves out the cases that we call unresolved and ten whose guests lay in another place, and no larger amount was compared. The functionals share these errors, so their spread is no bound on them.", "lab check": "This method narrowly passed its lab check on crystals. r²SCAN (or PBEsol, for three with moments) was off by a factor of 1.32 on average, where our limit for passing is 1.35, against the measured residual resistivities of 21 crystals with 2 to 26% of vacancies or solutes. It gave 0.6 to 1.3 times the measured value, but 3.5 times for one nitride whose perfect crystal is unstable. It put in the right order all ten pairs that differ only in amount, and whose measured values differ by over 20%. None had interstitials or exchanged atoms, and none was of NiAl, TiN, Ru, Mo, Rh or Ir.", "results": {"r²SCAN": {"the residual resistivity, in µΩ·cm": 14.1, "the same from each cell alone, µΩ·cm": [12.5, 14.6, 15.2], "the same from η of 0.2 to 0.6 eV, µΩ·cm": 15.2, "the same for the perfect crystal, which should give zero, µΩ·cm": 0.3, "states at the Fermi level, per eV and atom": 0.79, "the perfect crystal's states there": 0.83}, "PBEsol": {"the residual resistivity, in µΩ·cm": 14.1, "the same from each cell alone, µΩ·cm": [12.4, 14.6, 15.2], "the same from η of 0.2 to 0.6 eV, µΩ·cm": 15.3, "the same for the perfect crystal, which should give zero, µΩ·cm": 0.3, "states at the Fermi level, per eV and atom": 0.82, "the perfect crystal's states there": 0.85}, "LDA": {"the residual resistivity, in µΩ·cm": 14.0, "the same from each cell alone, µΩ·cm": [12.3, 14.4, 15.1], "the same from η of 0.2 to 0.6 eV, µΩ·cm": 15.1, "the same for the perfect crystal, which should give zero, µΩ·cm": 0.3, "states at the Fermi level, per eV and atom": 0.82, "the perfect crystal's states there": 0.86}}, "the methods' range, as % of their mean": 1, "the resistivity over the number of defects for each 100 of all the sites, µΩ·cm": {"r²SCAN": 4.5, "PBEsol": 4.5, "LDA": 4.5}, "each element's rough share of the states at the Fermi level within the atoms' spheres, in r²SCAN, %": {"Ru": 100, "N": 0}, "the relaxed cells, in PBEsol": {"density, g/cm³": 12.5, "the perfect crystal's density, g/cm³": 12.7, "swelling over the perfect crystal with as many sites, % by volume (unsure by 0.5 points or more)": 1.8, "a guest's mean number of host atoms within 1.25 times its distance from the second nearest": {"Ru": 6.0}, "the largest principal strain of any cell against the perfect crystal, at equal volumes, % (unsure by up to 2 points)": 0.1, "rms move of the atoms from their sites, Å": 0.06, "shortest and typical distance from an atom of the first element to the nearest of the second, Å": {"N–N": [2.6, 5.06], "N–Ru": [1.96, 1.99], "Ru–Ru": [2.49, 2.6]}}, "the first cell": {"vectors, Å": [[5.42, -9.366, -8.528], [10.807, -0.004, 8.512], [-5.407, -9.352, 8.521]], "atoms, Å": [["N", -1.34, -11.7, 4.27], ["N", 12.17, -7.05, 2.13], ["N", 9.45, -11.75, 4.21], ["N", -2.71, -9.33, 8.54], ["N", 8.14, -13.99, 4.27], ["N", 5.42, -4.7, 0.0], ["Ru", 1.38, -14.83, 1.06], ["Ru", 2.73, -15.59, 3.22], ["Ru", 0.01, -12.47, 1.05], ["Ru", 1.4, -13.28, 3.17], ["Ru", 0.11, -12.54, 5.34], ["Ru", 1.47, -13.21, 7.45], ["Ru", -1.34, -10.01, 5.33], ["Ru", 0.05, -10.88, 7.42], ["Ru", -2.69, -7.8, 5.31], ["Ru", -1.25, -8.5, 7.44], ["Ru", 2.73, -17.03, 1.09], ["Ru", 4.08, -17.94, 3.2], ["Ru", 4.08, -14.82, 5.32], ["Ru", 5.4, -15.6, 7.46], ["Ru", 2.72, -12.48, 1.05], ["Ru", 4.08, -13.25, 3.18], ["Ru", 2.7, -12.47, 5.29], ["Ru", 4.04, -13.24, 7.46], ["Ru", 1.37, -10.14, 1.04], ["Ru", 2.69, -10.91, 3.18], ["Ru", 1.4, -10.1, 5.33], ["Ru", 2.71, -10.91, 7.46], ["Ru", 1.34, -10.13, 9.58], ["Ru", 2.69, -10.9, 11.72], ["Ru", 0.01, -7.79, 1.06], ["Ru", 1.36, -8.58, 3.18], ["Ru", 0.01, -7.79, 5.3], ["Ru", 1.35, -8.56, 7.45], ["Ru", 0.05, -7.76, 9.61], ["Ru", 1.36, -8.56, 11.72], ["Ru", -1.33, -5.45, 5.32], ["Ru", 0.01, -6.24, 7.45], ["Ru", 4.06, -14.82, 1.05], ["Ru", 5.39, -15.61, 3.18], ["Ru", 2.72, -12.5, -3.21], ["Ru", 4.08, -13.26, -1.08], ["Ru", 6.67, -14.85, 5.36], ["Ru", 8.11, -15.6, 7.44], ["Ru", 5.41, -12.47, 1.02], ["Ru", 6.66, -13.22, 3.14], ["Ru", 5.37, -12.45, 5.34], ["Ru", 6.73, -13.26, 7.48], ["Ru", 5.4, -12.48, 9.58], ["Ru", 6.71, -13.24, 11.7], ["Ru", 4.07, -10.16, -3.19], ["Ru", 5.41, -10.92, -1.09], ["Ru", 4.06, -10.15, 1.05], ["Ru", 5.42, -10.92, 3.18], ["Ru", 4.05, -10.13, 5.31], ["Ru", 5.39, -10.9, 7.46], ["Ru", 4.05, -10.12, 9.58], ["Ru", 5.4, -10.92, 11.71], ["Ru", 2.7, -7.82, -3.19], ["Ru", 4.06, -8.59, -1.07], ["Ru", 2.7, -7.8, 1.06], ["Ru", 4.05, -8.58, 3.19], ["Ru", 2.7, -7.79, 5.32], ["Ru", 4.07, -8.57, 7.44], ["Ru", 2.71, -7.8, 9.55], ["Ru", 4.05, -8.57, 11.7], ["Ru", 8.12, -17.2, 5.33], ["Ru", 9.49, -17.95, 7.42], ["Ru", 1.35, -5.47, 1.07], ["Ru", 2.7, -6.24, 3.22], ["Ru", 1.35, -5.44, 5.33], ["Ru", 2.7, -6.24, 7.43], ["Ru", 6.77, -14.82, 1.03], ["Ru", 8.15, -15.67, 3.14], ["Ru", 0.0, -3.13, 1.07], ["Ru", 1.35, -3.9, 3.21], ["Ru", 5.43, -12.49, -3.2], ["Ru", 6.77, -13.25, -1.08], ["Ru", 9.51, -14.81, 9.53], ["Ru", 0.0, -15.6, 3.2], ["Ru", 7.95, -12.34, 5.45], ["Ru", 9.46, -13.24, 7.47], ["Ru", 8.1, -12.48, 9.57], ["Ru", -1.34, -13.37, 3.17], ["Ru", 6.76, -10.15, 1.02], ["Ru", 8.02, -10.85, 3.14], ["Ru", 6.71, -10.1, 5.35], ["Ru", 8.1, -10.88, 7.52], ["Ru", 6.73, -10.12, 9.57], ["Ru", 8.01, -10.85, 11.68], ["Ru", 6.7, -10.12, 13.85], ["Ru", -2.73, -11.02, 7.44], ["Ru", 5.43, -7.83, -3.22], ["Ru", 6.76, -8.59, -1.08], ["Ru", 5.4, -7.85, 1.08], ["Ru", 6.75, -8.59, 3.19], ["Ru", 5.4, -7.78, 5.31], ["Ru", 6.75, -8.57, 7.46], ["Ru", 5.42, -7.8, 9.56], ["Ru", 6.76, -8.6, 11.71], ["Ru", 5.4, -7.78, 13.81], ["Ru", -4.15, -8.51, 7.43], ["Ru", 4.06, -5.51, -3.16], ["Ru", 5.42, -6.38, -1.09], ["Ru", 3.95, -5.52, 1.09], ["Ru", 5.39, -6.24, 3.2], ["Ru", 4.05, -5.46, 5.32], ["Ru", 5.41, -6.24, 7.43], ["Ru", 4.06, -5.49, 9.5], ["Ru", 5.45, -6.26, 11.67], ["Ru", 9.57, -14.89, 5.35], ["Ru", 10.84, -15.61, 7.45], ["Ru", -2.81, -12.53, 5.33], ["Ru", 3.95, -3.86, -1.07], ["Ru", 2.66, -3.15, 1.11], ["Ru", 4.05, -3.9, 3.21], ["Ru", 2.7, -3.12, 5.32], ["Ru", 4.05, -3.9, 7.44], ["Ru", 8.12, -12.49, 1.02], ["Ru", 9.64, -13.4, 3.04], ["Ru", 1.24, -0.84, 1.1], ["Ru", 2.7, -1.56, 3.21], ["Ru", 6.77, -10.15, -3.21], ["Ru", 8.12, -10.94, -1.08], ["Ru", -0.03, -17.14, 1.08], ["Ru", 6.78, -8.59, -5.32], ["Ru", 10.93, -12.52, 5.35], ["Ru", 1.37, -13.26, -1.04], ["Ru", 9.47, -10.15, 1.03], ["Ru", 10.91, -10.91, 3.13], ["Ru", 9.42, -10.08, 5.37], ["Ru", 10.81, -10.92, 7.47], ["Ru", 9.47, -10.12, 9.58], ["Ru", 0.11, -10.86, 3.16], ["Ru", 8.12, -7.82, -3.22], ["Ru", 9.46, -8.6, -1.1], ["Ru", 8.12, -7.81, 1.05], ["Ru", 9.42, -8.58, 3.19], ["Ru", 8.11, -7.81, 5.33], ["Ru", 9.46, -8.57, 7.48], ["Ru", 8.11, -7.8, 9.58], ["Ru", -1.34, -8.52, 3.18], ["Ru", 1.35, -14.82, 5.31], ["Ru", 8.15, -6.28, -1.1], ["Ru", 6.85, -5.55, 1.1], ["Ru", 8.12, -6.25, 3.22], ["Ru", 6.75, -5.46, 5.31], ["Ru", 8.1, -6.25, 7.44], ["Ru", 6.77, -5.47, 9.55], ["Ru", 8.11, -6.24, 11.71], ["Ru", 12.17, -14.81, 5.3], ["Ru", 2.72, -15.55, -1.1], ["Ru", 5.42, -3.01, 1.1], ["Ru", 6.76, -3.9, 3.2], ["Ru", 5.41, -3.13, 5.32], ["Ru", 6.77, -3.91, 7.43], ["Ru", 10.85, -12.49, 0.98], ["Ru", 12.23, -13.29, 3.14], ["Ru", -1.25, -10.18, 9.62], ["Ru", 5.41, -1.56, 3.23], ["Ru", 9.47, -10.16, -3.21], ["Ru", 10.82, -10.93, -1.11], ["Ru", 12.19, -10.15, 5.35], ["Ru", 2.72, -10.93, -1.07], ["Ru", 10.72, -7.88, 1.02], ["Ru", 12.17, -8.72, 3.22], ["Ru", 10.8, -7.83, 5.34], ["Ru", 1.36, -8.59, -1.07], ["Ru", 9.41, -5.44, 1.04], ["Ru", 10.71, -6.2, 3.23], ["Ru", 9.44, -5.46, 5.35], ["Ru", 10.8, -6.25, 7.45], ["Ru", 9.45, -5.47, 9.58], ["Ru", 0.01, -6.23, 3.19], ["Ru", 2.75, -12.44, 9.62], ["Ru", 9.46, -3.91, 3.2], ["Ru", 8.1, -3.12, 5.32], ["Ru", 9.45, -3.91, 7.45], ["Ru", 8.12, -3.13, 9.57], ["Ru", -1.33, -3.91, 3.19], ["Ru", 6.75, -0.78, 5.32], ["Ru", 8.1, -1.57, 7.43], ["Ru", 12.17, -10.19, 1.0], ["Ru", 13.52, -10.93, 3.18], ["Ru", 5.42, -17.15, 5.32], ["Ru", 12.16, -8.59, -1.1], ["Ru", 13.61, -7.88, 1.02], ["Ru", 4.1, -8.62, -5.31], ["Ru", 6.76, -14.71, 9.56], ["Ru", 13.63, -6.2, 3.21], ["Ru", 12.16, -5.46, 5.33], ["Ru", 2.66, -6.28, -1.09], ["Ru", 10.8, -3.13, 5.32], ["Ru", 1.35, -3.9, -1.04], ["Ru", 4.04, -10.14, 13.82], ["Ru", 10.75, -1.59, 7.43], ["Ru", 14.88, -10.15, 1.05], ["Ru", 5.41, -10.94, -5.31]]}, "run_times": ["relaxations with the learned potential PET-MAD, and not DFT, 5 runs (57 to 198 atoms): 25 to 38 s each on 4 vCPUs (AMD EPYC).", "PBEsol relaxation, in VASP, 4 runs (192 to 198 atoms): 1,286 to 4,345 s each on 32 vCPUs (AMD EPYC, Intel Xeon).", "r²SCAN single point with optical matrix elements, in VASP, 6 runs (192 to 198 atoms): 2,486 to 4,331 s each on 32 vCPUs (AMD EPYC, Intel Xeon).", "PBEsol single point with optical matrix elements, in VASP, 6 runs (192 to 198 atoms): 1,745 to 4,727 s each on 32 vCPUs (AMD EPYC, Intel Xeon).", "LDA single point with optical matrix elements, in VASP, 6 runs (192 to 198 atoms): 1,933 to 3,470 s each on 32 vCPUs (AMD EPYC, Intel Xeon)."]}